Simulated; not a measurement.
{"formula": "CaSc5Se6", "space_group": "C2/m", "property": "relaxed structure and formation energy", "method": {"name": "r²SCAN", "program": "dft", "known_error": "On compounds other than oxides and halides in our tests, it missed measured formation enthalpies by 0.06 eV per atom and volumes by 1.6% on average. Its competing phases and elements may have used any of our builds. Put on one zero, their energies agreed within 0.13 meV per atom in nine of ten, but about one magnetic run in fifty ended in another state."}, "notes": ["A learned potential took the relaxation's first steps, and DFT finished it. No distortion of lower symmetry was looked for, except any that an order of spins or orbitals brings, so the crystal may be unstable against one.", "The hull is built from a list of measured and predicted phases of these elements, in the same method. Most of those were relaxed by a learned potential and then loosely by DFT, which in a few left the potential's cell as it was.", "In our tests the cohesive energies of 22 transition metals missed by 0.4 eV per atom on average, and a compound carries its elements' errors in proportion.", "The states at the Fermi level are averaged over about 0.1 eV.", "A label such as Sc1 counts that element's sites, in the structure's order.", "The formation energy is relative to fcc Ca, hcp Sc (ferromagnetic in r²SCAN, unlike the real metal; the moments lower that metal by about 40 meV per Sc atom) and trigonal Se.", "Our list of phases has no other structure of this formula, so none was compared."], "values": {"formation_energy_eV_per_atom": -1.866, "energy_above_hull_meV_per_atom": 51, "cohesive_energy_eV_per_atom": 4.98, "band_gap_eV": 0.0, "states_at_fermi_level_per_eV_per_atom": 0.5, "unenhanced_sommerfeld_coefficient_mJ_per_K2_per_mol_of_atoms": 1.19, "density_g_per_cm3": 4.84, "volume_Å3_per_atom": 21.1, "magnetic_order": "none", "dimensions_of_bonding": 3, "is_polar": false, "nearest_neighbours_Å": {"Sc–Se": 2.71, "Ca–Se": 2.82}, "neighbours": {"Ca": "6 Se (2 at 2.82 and 4 at 2.84 Å) [CaSe₆ octahedron]", "Sc1": "6 Se (2 at 2.71 and 4 at 2.77 Å) [ScSe₆ octahedron, angles 87 to 93°]", "Sc2": "6 Se (2 at 2.73 and 4 at 2.77 Å) [ScSe₆ octahedron]", "Sc3": "6 Se (2 at 2.72, 2 at 2.74 and 2 at 2.77 Å) [ScSe₆ octahedron, angles 87 to 94°]", "Se1": "5 Sc (1 at 2.71, 2 at 2.72 and 2 at 2.73 Å) and 1 Ca at 2.82 Å", "Se2": "5 Sc (1 at 2.74 and 4 at 2.77 Å) and 1 Ca at 2.84 Å"}, "shortest_distances_of_other_pairs_Å": {"Sc–Sc": 3.73, "Ca–Sc": 3.87}, "lowest_mixture_of_other_formulas": [{"formula": "ScSe", "space_group": "P6_3/mmc", "share_of_atoms": 0.833, "formation_energy_eV_per_atom": -1.836, "structure_is_by_analogy": true}, {"formula": "CaSe", "space_group": "Fm-3m", "share_of_atoms": 0.167, "formation_energy_eV_per_atom": -2.324, "structure_is_from": "the Materials Project"}], "energy_above_that_mixture_meV_per_atom": 51}, "structure": {"cell": {"a": 6.76, "b": 11.714, "c": 6.784, "beta": 109.5}, "sites": [["Ca", "2a", 0, 0, 0], ["Sc", "2d", 0, 0.5, 0.5], ["Sc", "4g", 0, 0.3345, 0], ["Sc", "4h", 0, 0.1594, 0.5], ["Se", "4i", 0.258, 0, 0.7487], ["Se", "8j", 0.2434, 0.3284, 0.7427]], "relaxed_in": "r²SCAN", "before_relaxation": {"source": "a calculated one from the Alexandria database", "space_group": "C2/m", "cell": {"a": 6.778, "b": 11.742, "c": 6.808, "beta": 109.41}, "sites": [["Ca", "2a", 0, 0, 0], ["Sc", "2d", 0, 0.5, 0.5], ["Sc", "4g", 0, 0.3337, 0], ["Sc", "4h", 0, 0.1597, 0.5], ["Se", "4i", 0.2588, 0, 0.749], ["Se", "8j", 0.243, 0.3284, 0.7423]]}}, "notes_on_the_results": {"notes": ["Through its 6 Se, Ca shares edges with 12 Sc, and corners with 6 Sc. Through their 6 Se, Sc1 and Sc3 each share edges with 2 Ca and 10 Sc, and corners with 2 Ca and 4 Sc (Sc–Se–Sc 175 to 177°). Through its 6 Se, Sc2 shares edges with 3 Ca and 9 Sc, and corners with 6 Sc (Sc–Se–Sc 175 to 177°).", "The ScSe in the mixture lies 33 meV per atom below a measured form, which is in space group Fm-3m (COD 1537916).", "No lower state came from starting with parallel or opposed spins."]}, "run_times": {"relaxation_and_ground_state": ["The learned potential PET-MAD, first guess at the structure, which DFT may not use (12 atoms): 10 s on 4 vCPUs (AMD EPYC).", "r²SCAN single point, 3 runs (12 atoms): from 16 s (32 k-points, spin-polarised) to 17 s (135 k-points, light settings) on 4 vCPUs (AMD EPYC), summing to 49 s.", "r²SCAN single point, 9 runs: from 8 s (12 atoms, 135 k-points, spin-polarised, light settings) to 20 s (24 atoms, 80 k-points, spin-polarised, light settings) on 16 vCPUs (AMD EPYC), summing to 1.9 min.", "r²SCAN relaxation, 2 runs (12 atoms): 19 s (180 k-points, 6 steps) and 24 s (360 k-points, 4 steps) on 16 vCPUs (AMD EPYC).", "r²SCAN single point with band energies (12 atoms, 192 k-points, bands at 269 k-points): 22 s on 16 vCPUs (AMD EPYC).", "Together these used 52 vCPU-minutes."]}}